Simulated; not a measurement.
{"formula": "MgFeF4", "space_group": "P-1", "property": "refractive index and optical absorption", "method": {"name": "r²SCAN+U by independent particles, moved to HSE06's gap, without excitons, local fields, phonons or spin–orbit coupling", "program": "dft", "known_error": "We have no test on magnets, and in our tests on 54 other crystals with direct gaps over 1.2 eV, it missed the refractive index measured below the gap by 3% on average."}, "notes": ["In a magnet one shift for all transitions is crude, and those within an ion's own shell, which colour many such crystals, are missing.", "The onsets share the error of HSE06's gap. In our tests on 44 magnetic insulators of 3d metals, HSE06 missed the measured gap, mostly an edge of absorption, by 0.7 eV on average, and was usually too wide.", "The remaining notes are on the crystal's structure and ground state.", "In our tests on five chlorides and bromides, the gap in r²SCAN with a U was up to 1.5 eV too narrow. We have tested no fluoride, whose gap may be several eV too narrow.", "r²SCAN+U can choose the wrong magnetic order, or give one to a crystal that really has none."], "caution": "Some of these results are doubtful; see the notes after them.", "values": {"refractive_index_at_long_wavelengths": 1.47, "electronic_permittivity": 2.17, "refractive_index_at_589_nm": 1.48, "refractive_index_at_589_nm_by_polarisation": {"at 51° from b": 1.47, "at 39° from a": 1.49, "at 8° from c": 1.49}, "birefringence_at_long_wavelengths": 0.019, "birefringence_at_589_nm": 0.02, "abbe_number": 76, "onset_of_direct_absorption_at_1_per_μm_eV": 6.02, "onset_above_band_gap_eV": 2.13, "onset_of_direct_absorption_at_10_per_μm_eV": 8.01, "direct_absorption_at_589_nm_per_μm": 0, "efficiency_of_an_ideal_solar_cell_0.5_μm_thick_by_direct_absorption_percent": 0.0}, "structure": {"cell": {"a": 5.015, "b": 5.492, "c": 5.702, "alpha": 109.5, "beta": 109.13, "gamma": 90.43}, "sites": [["Mg", "2i", 0.2511, 0.6757, 0.4892], ["Fe", "1a", 0, 0, 0], ["Fe", "1e", 0.5, 0.5, 0], ["F", "2i", 0.1586, 0.4555, 0.6926], ["F", "2i", 0.1919, 0.9719, 0.7503], ["F", "2i", 0.2919, 0.7871, 0.2115], ["F", "2i", 0.3498, 0.3333, 0.2649]], "relaxed_in": "r²SCAN+U (U = 2.5 eV on Fe)", "starting_structure": "a calculated one from the Alexandria database"}, "ground_state": {"method": "r²SCAN+U", "program": "dft", "energy_above_hull_meV_per_atom": 74, "magnetic_order": "ferrimagnetic"}, "notes_on_the_results": {"notes": ["Every transition is moved up by 0.68 eV, which makes the least direct gap 4.00 eV, as in HSE06. The band gap in HSE06 is 3.90 eV, and without a phonon or the flip of a spin nothing is absorbed between the two.", "The transition across r²SCAN+U's least direct gap, at Γ, is forbidden or nearly so: its Kane energy 2|p|²/m is under 0.01 eV. No transition at that point up to 3.0 eV higher has a mean Kane energy of 1 eV.", "Direct absorption that is under 1 per μm, but can still matter in a thick piece, begins at the least direct gap of 4.00 eV.", "Some polarisation reaches 1 per μm at 5.60 eV, but from 5.78 to 5.95 eV none does, and only at 7.34 eV do they all. The first polarisation lies at 14° from b and the last nearly perpendicular to the ab plane, 89° apart. In between, the strongest absorption falls back to 0.57 per μm, at 5.84 eV.", "Up to 11 eV, the mean ε₂, smoothed by 0.1 eV, has a peak of 1.6 at 10.3 eV.", "A weaker band lies below the main absorption, and the onset at 1 per μm may be either's.", "The remaining notes are on the crystal's structure and ground state.", "Its opposed Fe moments are equal, as in an antiferromagnet, and it counts as ferrimagnetic only because no symmetry relates their sites."]}, "run_times": {"this_property": ["HSE06 single point with band energies (12 atoms, 36 k-points, bands at 6 k-points, spin-polarised): 19 s on 16 vCPUs (AMD EPYC).", "r²SCAN+U single point with independent-particle optics (12 atoms, 288 k-points, 97 bands, k·p interpolation between the k-points, spin-polarised): 46 s on 16 vCPUs (AMD EPYC).", "r²SCAN+U single point with independent-particle optics (12 atoms, 288 k-points, 1 k-point for the optics, 29 empty bands, spin-polarised): 46 s on 16 vCPUs (AMD EPYC).", "Together these used 30 vCPU-minutes."]}}